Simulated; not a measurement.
{"formula": "NaAgV2O4F4", "space_group": "P2/c", "property": "orbital make-up of the electronic states", "method": {"name": "r²SCAN, with Löwdin's projections of the states", "program": "our DFT code", "known_error": "In our tests on 61 crystals, our DFT code and VASP agreed within 0.05 eV on a centre and 1 point on a share nine times in ten, but another choice of orbitals often changes a share by 10 to 60% of itself, and typically moves a centre by 0.1 eV, or by 0.3 for an early metal's d and 0.7 for a metal's p."}, "notes": ["Our DFT code projects the states on free atoms' orbitals, made orthogonal by Löwdin's method, and our own script averages over energy, so counts and shares are approximate.", "A shell's centre is the mean energy of the middle 80% of its filled states, over all its element's atoms, and its marks are the means around their 10% and 90% points. Its count includes its share of the bonds, so a formally empty shell has one too.", "What a shell has below the lowest energy that is counted, as in the 2s bands of N, O and F, is left out, so its count can be short.", "Energies are from the valence-band top, and states are counted down to −12 eV. A shell may have gaps between its marks, so its centre is a mean and needn't be a level. Weight in a distant band can pull a mark far out, and the centre too.", "The shares of the highest filled and the lowest empty state are means over any states that are degenerate with them. Those within 0.3 eV can differ, since a flatter band nearby can outweigh that state.", "The rest of the states lies in shells that aren't named, such as most elements' outer s, or in no orbital, as between the atoms. Most metals' empty p shells aren't projected on, so their neighbours' counts and shares take in part of that weight.", "The remaining notes are on the crystal's structure and ground state.", "r²SCAN puts Cu's and Ag's filled d levels too high, so such a compound's gap is typically 0.8 to 1.5 eV too narrow, and can close."], "structure": {"cell": {"a": 10.233, "b": 5.845, "c": 4.943, "beta": 88.66}, "sites": [["Na", "2e", 0, 0.1749, 0.25], ["Ag", "2f", 0.5, 0.1764, 0.25], ["V", "4g", 0.263, 0.3395, 0.7542], ["O", "4g", 0.3369, 0.4037, 0.063], ["O", "4g", 0.3609, 0.1503, 0.6248], ["F", "4g", 0.1319, 0.1496, 0.8796], ["F", "4g", 0.1411, 0.3945, 0.4647]], "relaxed_in": "r²SCAN", "starting_structure": "a measured one from the Crystallography Open Database"}, "values": {"filled_shells": {"Ag 4d": {"electrons_per_atom": 9.8, "centre_eV": -1.3, "lower_mark_eV": -3.6, "upper_mark_eV": -0.1}, "V 3d": {"electrons_per_atom": 2.8, "centre_eV": -4.27, "lower_mark_eV": -5.5, "upper_mark_eV": -1.1}, "O 2p": {"electrons_per_atom": 4.7, "centre_eV": -3.39, "lower_mark_eV": -5.3, "upper_mark_eV": -1.4}, "F 2p": {"electrons_per_atom": 5.6, "centre_eV": -3.87, "lower_mark_eV": -5.4, "upper_mark_eV": -2.5}}, "shares_within_0.3_eV_of_the_valence_band_top_percent": {"Ag 4d": 60, "O 2p": 22, "V 3d": 11, "F 2p": 3, "the rest": 3}, "shares_within_0.3_eV_of_the_conduction_band_bottom_percent": {"V 3d": 76, "O 2p": 16, "F 2p": 5, "Ag 4d": 1, "the rest": 2}, "shares_of_the_highest_filled_state_percent": {"Ag 4d": 60, "O 2p": 21, "V 3d": 10, "F 2p": 5, "the rest": 4}, "shares_of_the_lowest_empty_state_percent": {"V 3d": 79, "O 2p": 14, "F 2p": 4, "Ag 4d": 1, "the rest": 3}}, "ground_state": {"method": "r²SCAN", "program": "our DFT code", "energy_above_hull_meV_per_atom": 0, "magnetic_order": "none"}, "run_times": {"this_property": ["Our DFT code, r²SCAN single point with density of states (24 atoms, 75 k-points, 660-point k-mesh for the density of states): 53 s on 16 vCPUs (AMD EPYC)."]}}